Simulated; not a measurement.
{"formula": "TaNbFe", "space_group": "I4mm", "property": "magnetocrystalline anisotropy and orbital moments", "method": {"name": "r²SCAN with spin–orbit coupling, in the projected form, by second variation, summed by tetrahedra", "program": "dft", "known_error": "On 20 ferromagnetic metals in our tests, given their measured structures and orders, it had the measured easy direction for 16 and the anisotropy constant within a factor of two for 10, but another order can reverse its sign. r²SCAN has no unique form for spins that can tilt. On 60 random magnets with small cells, in the DFT code but with smearing, older PAW data and coarser k-meshes, the spin–orbit part in its multicollinear form, which we trust less, differed from the projected form's by a median of 21%, and had the other sign for 6. In the projected form, second variation came within 10% of self-consistent runs for 56 of the 58 of those that had both."}, "notes": ["With so heavy an element, second variation can be a third off a self-consistent result.", "The anisotropy is for 0 K, and includes the dipolar energy. We haven't tested the orbital moments against measurements.", "The remaining notes are on the crystal's structure and ground state.", "r²SCAN puts the magnetic metals Cr, Fe and Co too low in energy beside many of their compounds, so one that has been made can seem unstable, most of all where that element is among its competing phases.", "r²SCAN can give a metal moments that are too large, or that the real one lacks, and can choose the wrong order."], "caution": "Some of these results are doubtful; see the notes after them.", "values": {"anisotropy_constant_MJ_per_m3": 0.27, "anisotropy_energy_meV_per_magnetic_atom": 0.079, "easy_axis": "c", "direction_is_clear_of_the_k_point_error": false, "spin_magnetisation_T": 0.19, "orbital_moments_μB": {"spins along c": {"Ta": -0.037, "Nb": -0.039, "Fe": 0.057}, "spins along a": {"Ta": -0.024, "Nb": -0.043, "Fe": 0.064}}}, "structure": {"cell": {"a": 3.112, "c": 9.842}, "sites": [["Ta", "2a", 0, 0, 0], ["Nb", "2a", 0, 0, 0.3115], ["Fe", "2a", 0, 0, 0.6536]], "relaxed_in": "r²SCAN", "starting_structure": "a calculated one from the Alexandria database"}, "ground_state": {"method": "r²SCAN", "program": "dft", "energy_above_hull_meV_per_atom": 75, "magnetic_order": "ferromagnetic"}, "notes_on_the_results": {"notes": ["Spin–orbit coupling is added to the collinear state by second variation. In r²SCAN the spin moments within atomic spheres are Ta −0.29, Nb −0.36, Fe 1.94 μB. The magnetic atoms are taken to be those of Fe.", "The easy axis comes out as c. Spins at right angles to it, along a, cost 0.079 meV per magnetic atom more, so K = 0.266 MJ/m³, to within about 0.163 from the k-points and how they are summed. K is too near its error, so which direction is easier isn't settled.", "In meV per magnetic atom, the energy along a less that along c is made of +0.078 from spin–orbit coupling in second variation with smearing, +0.019 from removing the smearing and −0.018 from the dipolar fields between the atoms (without a sample's shape). Half the change in each element's spin–orbit energy is Ta +0.081, Nb +0.016, Fe −0.137. That splits what two elements cause together equally between them, and would add up to the first part if second order were exact. Here the shares add up to −0.040, which is far from it, so they are at best a rough guide to which element causes the anisotropy.", "Orbital moments are means over a site's atoms, projected on orthogonalised (Löwdin) atomic orbitals, in second variation, and positive where parallel to the atom's spin.", "The anisotropy field 2|K|/M would be 3.46 T and the hardness 2.99, but no field, magnetic hardness or energy product is given as a value, since K's sign isn't settled.", "The dipolar part is summed over the spin density of the run without spin–orbit coupling. It leaves out each atom's field on itself, taking an atom to be all the points that lie nearest to it. With touching spheres as the atoms, it would be −0.017 meV per magnetic atom, in place of −0.018.", "In its projected form, r²SCAN sees the spin density only along the direction that is being tested, so a tilt of the spins away from that direction has no exchange field.", "By the DFT code's own check, second variation's spin–orbit part may be off even in sign, through terms of higher order in the coupling or too coarse a k-mesh.", "The finest k-mesh has 23,328 points. The directions' energies are summed on it by tetrahedra, which have no smearing but converge more slowly with the k-mesh. The density, the spin and orbital moments and the elements' shares have a Gaussian smearing of 0.1 eV. The PAW data and the cutoff, of 561 eV, are the defaults of the DFT code."]}, "run_times": {"this_property": ["r²SCAN single point (3 atoms, 864 k-points, spin-polarised): 11 s on 4 vCPUs (Intel Xeon).", "NumPy and SciPy, dipolar sum over the spin density: 1 s on 4 vCPUs (Intel Xeon).", "r²SCAN single point with force-theorem magnetic anisotropy, continued from the converged state, 2 runs (3 atoms, 864 k-points, spin-polarised): 75 s (6,912-point k-mesh for the non-self-consistent bands) and 2.9 min (23,328-point k-mesh for the non-self-consistent bands) on 4 vCPUs (Intel Xeon).", "Together these used 17 vCPU-minutes."]}}